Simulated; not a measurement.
{"fragment": "CH3N(CH)CH3", "formula": "C3H7N", "face": "D0₂₃-ZrAl₃(110)", "about": "Part of a network of reactions for the thermal atomic layer deposition of ZrAl3 on itself. The slab was cut from the crystal at rev-vdW-DF2's lattice (a = 4.007, c = 17.296 Å), and is 8.6 Å thick, with its lowest 57% of atoms held and Al outermost. In rev-vdW-DF2 it had the lowest surface energy of 26 endings of 5 low-index faces that aren't polar, each in its smallest cell, at chemical potentials midway between those of the film's equilibria with its two neighbouring solids. In rev-vdW-DF2's tests of this slab with Cl, CO and an adatom, a finer k-mesh than the energies' moved an energy of adsorption by up to 0.03 eV (1.9%), a wider cell (where the site was the same) by 0.01 eV (0.7%), and more held layers by 0.05 eV (3.6%), where the percentages are of those energies' mean size. The film is taken to be this form of the crystal, though it may grow in another, or be amorphous.", "method": "Plane-wave PAW DFT. rev-vdW-DF2 made the structures and vibrations, from starts that learned potentials proposed, and r²SCAN+rVV10, optB88-vdW and RPBE are single points on those structures. optB88-vdW is close kin to rev-vdW-DF2, so their agreement shows little, and RPBE has no dispersion, so it binds large fragments too weakly. A star marks what is adsorbed. Each fragment is alone in its cell on a clean face, where a film that grows is crowded and rough. Energies are electronic, with no zero-point energy unless they say so. The slab is Al66Zr18, with its lowest 48 atoms held, in a cell of 1.47 nm² by 25 Å, with a dipole correction. Its k-mesh is 2×2 shifted for structures and 3×3 shifted for energies, which are extrapolated from a Gaussian smearing of 0.2 eV. Each energy had a search for lower electronic states. rev-vdW-DF2's also tested for a magnet, and the other methods have spin only where it found one. Free molecules and solids were relaxed in rev-vdW-DF2 too, in cells and meshes of their own, and each method has one cutoff for them and the slab. Atoms count as bonded within 1.22 times the sum of their covalent radii plus 0.1 Å, and hollows of different stacking aren't told apart. Wavenumbers are with the slab held still, so by the reduced mass the stretch of a bond to one of its atoms is too low, by up to about half where that atom is much the lighter.", "search": "The learned potential PET-MAD relaxed 112 starts, which were made by docking it at random sites. It then tried 64 changes to the lowest. Another learned potential relaxed 144 more starts. DFT relaxed 4 of the proposed structures.", "known_errors": ["Against 9 binding energies of H, O and small molecules on Ru, Rh and Ir, derived from measurements, the mean absolute error was 0.33 eV (29% of the mean size) in rev-vdW-DF2, 0.49 (43%) in r²SCAN+rVV10, 0.33 (29%) in optB88-vdW and 0.29 (25%) in RPBE. In rev-vdW-DF2, all of them were too strong. RPBE's error is mostly that of NH₃ and two alkanes, which it binds too weakly or not at all. In rev-vdW-DF2, 7 differences between them of over 0.2 eV (0.61 on average) were 25% off, and 100% had the right sign. So rev-vdW-DF2 missed our pass mark (0.2 eV and 25%, with differences under 50% off and 85% right in sign). Trends between faces are barely tested. No measured case had a halogen, a precursor or a large ligand, or was on Mo or a compound.", "A random 75 early fragments were searched again, about three times as hard and from another seed. In rev-vdW-DF2 that found a state over 0.1 eV lower (3% of a mean formation energy) in 6 of them, by at most 0.8 eV. The larger ones among them had had about 50 to 65 starts on PET-MAD, where later ones have 112."], "formation_energy_eV": {"reaction": "3 CH4(g) + NH3(g) → CH3N(CH)CH3* + 4 H2(g)", "rev-vdW-DF2": 2.67, "r²SCAN+rVV10": 3.03, "optB88-vdW": 2.6, "RPBE": 4.07, "range": "1.47 eV, 48% of their mean size (0.43 eV without RPBE)", "signs": "agree"}, "in_rev-vdW-DF2": {"bonded": "C to 2 Al and 1 Zr; N to 1 Al", "bonds_to_the_slab_Å": {"C1–Al(s)": [1.97, 2.33], "C1–Zr(s)": [2.59], "N3–Al(s)": [1.97]}, "own_bonds_Å": {"C1–N3": 1.52, "N3–C4": 1.48, "N3–C8": 1.48}, "bader_charge_e": -1.41, "bader_charges_e": {"C1": -0.92, "N3": -1.16, "C4": 0.3, "C8": 0.29}, "work_function_eV": {"clean": 4.21, "with_it": 3.74}, "d_band_centre_of_the_bonded_atoms_when_clean_eV": 1.24, "largest_move_of_a_slab_atom_Å": 0.16, "poses_and_their_eV_above_it_on_the_structures_mesh": [["C to 2 Al and 1 Zr; N to 1 Al", 0.0], ["C to 2 Al and 1 Zr; N to 1 Al", 0.02], ["C to 3 Al; N to 1 Al", 0.1]], "structure_Å": "C1 0.00 0.00 1.02; H2 0.35 -0.88 1.58; N3 0.34 1.25 1.82; C4 -0.71 1.65 2.78; H5 -0.86 0.85 3.53; H6 -0.41 2.58 3.29; H7 -1.65 1.82 2.24; C8 1.63 1.11 2.52; H9 2.41 0.83 1.80; H10 1.89 2.06 3.01; H11 1.55 0.32 3.29; Zr(s) 0.88 -0.46 -1.37; Al(s) 0.43 2.06 0.03; Al(s) -1.72 -0.09 0.07"}, "run_times": ["a search for a fragment's poses with the learned potential PET-MAD (95 atoms): 591 s on 16 vCPUs (AMD EPYC).", "relaxations with a learned potential, and not DFT (95 atoms): 16 s on one shared H100.", "rev-vdW-DF2 relaxation of a slab, 5 runs (84 to 95 atoms): 34 to 183 s each on 16 vCPUs (AMD EPYC, Intel Xeon).", "rev-vdW-DF2 single point on a slab, with a search for lower electronic states, 3 runs (84 to 95 atoms): 63 to 346 s each on 16 vCPUs (AMD EPYC, Intel Xeon).", "r²SCAN+rVV10 single point on a slab, with a search for lower electronic states, 2 runs (84 to 95 atoms): 99 to 138 s each on 16 vCPUs (AMD EPYC).", "optB88-vdW single point on a slab, with a search for lower electronic states, 2 runs (84 to 95 atoms): 42 to 56 s each on 16 vCPUs (AMD EPYC).", "RPBE single point on a slab, with a search for lower electronic states, 2 runs (84 to 95 atoms): 27 to 31 s each on 16 vCPUs (AMD EPYC).", "rev-vdW-DF2 force constants of an adsorbate by finite differences in the DFT code, 2 runs (95 atoms): 470 to 936 s each on 16 vCPUs (AMD EPYC, Intel Xeon)."]}